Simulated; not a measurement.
{"formula": "Cs3RbCu2As2", "space_group": "Pm", "property": "relaxed structure and formation energy", "method": {"name": "r²SCAN+rVV10", "program": "dft"}, "notes": ["A learned potential took the relaxation's first steps, and DFT finished it. No distortion of lower symmetry was looked for, except any that an order of spins or orbitals brings, so the crystal may be unstable against one.", "The hull is built from a list of measured and predicted phases of these elements, in the same method. Most of those were relaxed by a learned potential and then loosely by DFT, which in a few left the potential's cell as it was.", "In our tests the cohesive energies of 22 transition metals missed by 0.4 eV per atom on average, and a compound carries its elements' errors in proportion.", "A label such as Cs1 counts that element's sites, in the structure's order.", "The formation energy is relative to bcc Cs, bcc Rb, fcc Cu and grey As.", "Our list of phases has no other structure of this formula, so none was compared."], "caution": "Some of these results are doubtful; see the notes after them.", "values": {"formation_energy_eV_per_atom": -0.437, "energy_above_hull_meV_per_atom": 4, "cohesive_energy_eV_per_atom": 2.63, "band_gap_eV": 0.99, "gap_is_direct": false, "least_direct_gap_eV": 1.21, "density_g_per_cm3": 4.81, "volume_Å3_per_atom": 32.88, "magnetic_order": "none", "dimensions_of_bonding": 3, "is_polar": true, "nearest_neighbours_Å": {"Cu–As": 2.31, "Cs–Cu": 3.56, "Rb–Cu": 3.57, "Cs–As": 3.62}, "neighbours": {"Cs1": "4 Cu (2 at 3.56 and 2 at 3.87 Å), 5 Cs (4 at 3.71 to 3.95 and 1 at 4.50 Å), 4 As (1 at 3.76, 1 at 3.91 and 2 at 3.95 Å) and 2 Rb at 3.95 Å [1 more As at 4.61 Å]", "Cs2": "4 As (1 at 3.62, 2 at 3.64 and 1 at 3.65 Å), 4 Cu (2 at 3.63 and 2 at 4.41 Å), 5 Cs (1 at 3.71, 3 at 3.95 and 1 at 4.50 Å) and 2 Rb at 4.01 Å", "Cs3": "4 Cu (2 at 3.58 and 2 at 3.85 Å), 3 Rb (1 at 3.65, 1 at 3.99 and 1 at 4.51 Å), 4 As (1 at 3.79, 2 at 3.90 and 1 at 3.95 Å) and 4 Cs (2 at 3.86 and 2 at 3.95 Å) [1 more As at 4.52 Å]", "Rb": "2 Cu at 3.57 Å, 4 As (2 at 3.61, 1 at 3.66 and 1 at 3.67 Å) and 7 Cs (6 at 3.65 to 4.01 and 1 at 4.51 Å)", "Cu": "2 As at 2.31 and 2.32 Å (177° apart), 2 Cu at 3.10 and 3.17 Å, 5 Cs at 3.56 to 3.87 Å and 1 Rb at 3.57 Å", "As1 and As2": "2 Cu at 2.31 to 2.32 Å (84 to 86° apart), 2 Rb at 3.61 to 3.67 Å and 6 Cs at 3.62 to 3.95 Å"}, "lowest_mixture_of_other_formulas": [{"formula": "Cs2CuAs", "space_group": "Cmcm", "share_of_atoms": 0.5, "formation_energy_eV_per_atom": -0.447, "structure_is_by_analogy": true}, {"formula": "CsRbCuAs", "space_group": "P2_1/m", "share_of_atoms": 0.5, "formation_energy_eV_per_atom": -0.434, "structure_is_from": "OQMD"}], "energy_above_that_mixture_meV_per_atom": 4}, "structure": {"cell": {"a": 6.354, "b": 6.27, "c": 7.056, "beta": 110.68}, "sites": [["Cs", "1a", 0, 0, 0], ["Cs", "1a", 0.351, 0, 0.6766], ["Cs", "1b", 0.08, 0.5, 0.3386], ["Rb", "1b", 0.7374, 0.5, 0.659], ["Cu", "2c", 0.5397, 0.2472, 0.1738], ["As", "1a", 0.7485, 0, 0.4082], ["As", "1b", 0.3472, 0.5, 0.9364]], "relaxed_in": "r²SCAN+rVV10", "before_relaxation": {"source": "a calculated one from the Open Quantum Materials Database", "space_group": "Pm", "cell": {"a": 6.769, "b": 6.524, "c": 6.79, "beta": 111.03}, "sites": [["Cs", "1a", 0, 0, 0], ["Cs", "1a", 0.3361, 0, 0.6653], ["Cs", "1b", 0.0188, 0.5, 0.3514], ["Rb", "1b", 0.6836, 0.5, 0.6805], ["Cu", "2c", 0.5099, 0.2504, 0.1778], ["As", "1a", 0.7314, 0, 0.3977], ["As", "1b", 0.2952, 0.5, 0.9507]]}}, "notes_on_the_results": {"notes": ["The crystal's relaxation moved far from the starting structure.", "No moments survive from a start with parallel spins.", "The band gap is indirect, from Γ to the zone-boundary point k = (0, 0, 0.5). The least direct gap lies at the zone-boundary point k = (0, 0, 0.5). Here k is in the reciprocal axes of the conventional cell.", "At its size, the gap in r²SCAN+rVV10 is typically 20 to 40% too narrow, by our tests, and can be under half the real one."], "on_the_method": {"known_error": "On compounds with a large volume per atom in our tests, it missed measured formation enthalpies by 0.06 eV per atom and volumes by 1.7% on average. Its competing phases and elements may have used any of our builds. Put on one zero, their energies agreed within 0.13 meV per atom in nine of ten, but about one magnetic run in fifty ended in another state."}}, "run_times": {"relaxation_and_ground_state": ["The learned potential PET-MAD, first guess at the structure, which DFT may not use (8 atoms): 10 s on 4 vCPUs (Intel Xeon).", "r²SCAN+rVV10 single point, 2 runs (8 atoms): 25 s (36 k-points, spin-polarised) and 26 s (150 k-points) on 4 vCPUs (Intel Xeon).", "r²SCAN+rVV10 relaxation (8 atoms, 36 k-points, 6 steps): 36 s on 4 vCPUs (Intel Xeon).", "r²SCAN+rVV10 single point with band energies (8 atoms, 36 k-points, bands at 103 k-points): 15 s on 16 vCPUs (Intel Xeon).", "r²SCAN+rVV10 single point with band energies (8 atoms, 36 k-points, bands at 20 k-points): 14 s on 4 vCPUs (Intel Xeon).", "Together these used 11 vCPU-minutes."]}}